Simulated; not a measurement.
{"formula": "Cs2LiFeH6", "space_group": "P-3m1", "property": "magnetic ground state among collinear orders", "method": {"name": "r²SCAN", "program": "dft", "known_error": "On insulators without a U in our tests, it told rightly whether a magnet has a net moment or is an antiferromagnet in 124 of 135, missed measured ordered moments by 0.4 μB on average, and gave an order to 9 of 22 that really have none. Its competing phases and elements may have used any of our builds. Put on one zero, their energies agreed within 0.13 meV per atom in nine of ten, but about one magnetic run in fifty ended in another state."}, "notes": ["The moments are spins alone, and a site's is that within a sphere whose radius is about 0.4 of its atom's shortest bond."], "caution": "Some of these results are doubtful; see the notes after them.", "structure": {"cell": {"a": 6.173, "c": 4.833}, "sites": [["Cs", "2d", "1/3", "2/3", 0.2396], ["Li", "1a", 0, 0, 0], ["Fe", "1b", 0, 0, 0.5], ["H", "6i", 0.1211, 0.8789, 0.6992]], "relaxed_in": "r²SCAN", "starting_structure": "a calculated one, made by putting other elements into a structure from the Materials Project or the Crystallography Open Database and relaxing it with the learned potential PET-OMat"}, "values": {"magnetic_order": "antiferromagnetic", "kind_of_order_is_decided_in_this_method": true, "net_moment_μB_per_formula_unit": 0.0, "site_moments_μB": {"Fe": [0.88, -0.88]}, "list_of_orders_from_another_structure_or_filling": [{"order": "the ground state's order (spins opposed in all of the Fe–Fe pairs at 4.81 Å and 2/3 at 6.18 Å)", "energy_meV_per_magnetic_atom": -303}, {"order": "spins opposed in none of the Fe–Fe pairs at 4.81 Å and 2/3 at 6.18 Å", "energy_meV_per_magnetic_atom": -301}, {"order": "parallel spins", "energy_meV_per_magnetic_atom": 0}, {"order": "spins opposed in all of the Fe–Fe pairs at 4.81 Å and none at 6.18 Å", "energy_meV_per_magnetic_atom": 12.1}]}, "ground_state": {"method": "r²SCAN", "program": "dft", "energy_above_hull_meV_per_atom": 0}, "notes_on_the_results": {"notes": ["By their coarse meshes of k-points, the list's energies can be several meV off.", "Spins are opposed in all of the Fe–Fe pairs at 4.83 Å and in 2/3 at 6.17 Å. The spins form alternating (011) layers, 3.6 Å apart.", "This is the lowest state found from nine collinear starts. The list's distances and energies, per Fe, are from rougher runs with fewer k-points, on the structure to which parallel spins first relaxed. With the two compared states relaxed and with the full k-points, this state lies 1.7 meV per Fe below parallel spins. The list leaves out the state without moments, which lies at +526. In the list, the states at 0 and +12.1 are metals.", "Parallel spins gain 317 meV per Fe by a distortion that changes the crystal's symmetry, to which an opposed order led, and the comparison allows for that.", "In its magnetic order, a distortion strains the crystal by up to 0.3% and shifts atoms by up to 0.03 Å, which is averaged out in the structure that is given.", "The list is from before parallel spins gained 317 meV per Fe, so its differences hold much of that gain, and aren't couplings of the spins.", "Without a U, the gap in r²SCAN of a compound with moments on an open d shell can be several times too narrow."]}}